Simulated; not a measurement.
{"formula": "ZnAl2Te4", "space_group": "I-4", "property": "surface energy and band edges", "of": {"face": "(1 0 0)", "termination": "2 Te, with ZnAl2 at 1.58 Å beneath it as cut"}, "method": {"name": "r²SCAN+rVV10 on a slab, with HSE06 for the band edges that are marked so", "program": "dft", "known_error": "In our tests on ten faces, ionisation energies were on average 0.4 eV off in HSE06 and 0.8 in r²SCAN, and up to 1.1 and 1.7 too low (MgO), and seven faces' affinities 0.3 and 0.4 eV off on average, and up to 0.9 and 1.2; the surface energy is untested."}, "notes": ["The band edges are the crystal's own, and leave out the face's states in the gap.", "The cut isn't flat, but goes round some atoms.", "The cut breaks 2.8 Al–Te (2.63 Å) and 2.8 Zn–Te (2.65 Å) bonds per nm², for the two new faces together.", "The slab is bare and stoichiometric. A learned potential (PET-OMat) chose its cut and starting positions, from which r²SCAN+rVV10 relaxed it, with its middle held. A reconstruction may have been missed.", "The remaining notes are on the crystal's structure and ground state.", "The gap in r²SCAN+rVV10 is typically 20 to 30% too narrow, by our tests.", "With spin–orbit coupling a gap in r²SCAN+rVV10 is usually too narrow, so it needn't be nearer the real one than the gap without."], "structure": {"cell": {"a": 6, "c": 11.829}, "sites": [["Zn", "2a", 0, 0, 0], ["Al", "2b", 0, 0, 0.5], ["Al", "2c", 0, 0.5, 0.25], ["Te", "8g", 0.2349, 0.2617, 0.6328]], "relaxed_in": "r²SCAN+rVV10", "starting_structure": "a calculated one from the Materials Project", "slab": {"atoms": 42, "thickness_A": 18.0, "surface_cell": {"a": 6.0, "b": 11.83, "gamma": 90.0}}}, "values": {"surface_energy_J_per_m2": 0.57, "ionisation_energy_eV": 6.11, "electron_affinity_eV": 4.06, "ionisation_energy_hse06_eV": 6.35, "electron_affinity_hse06_eV": 3.9, "gap_at_face_eV": 1.46, "filled_surface_states_above_valence_top_eV": 0.58, "tensile_surface_stress_averaged_over_directions_N_per_m": 0.1, "outer_atoms_move_out_from_slab_middle_A": {"Te": 0.13}}, "ground_state": {"method": "r²SCAN+rVV10", "program": "dft", "energy_above_hull_meV_per_atom": 0, "magnetic_order": "none"}, "notes_on_the_results": {"notes": ["The values leave out spin–orbit coupling, which takes the crystal's gap from 2.05 to 1.78 eV, and can move both band edges."]}, "run_times": {"this_property": ["The learned potential PET-OMat, first guess at the structure, which DFT may not use (7 atoms): 9 s on 4 vCPUs (AMD EPYC).", "The learned potential PET-OMat, screening and relaxations of candidate slabs, 4 runs (at most 128 atoms): from 41 s (1 face) to 6.2 min (14 faces) on 16 vCPUs, summing to 9.7 min.", "r²SCAN+rVV10 single point, 28 runs: from 11 s (14 atoms, 36 k-points) to 5.5 min (84 atoms, 25 k-points, cell with vacuum) on 16 vCPUs (AMD EPYC), summing to 34 min.", "r²SCAN+rVV10 single point, 7 runs: from 9 s (7 atoms, 72 k-points) to 50 s (7 atoms, 1,024 k-points) on 4 vCPUs, summing to 2.2 min.", "r²SCAN+rVV10 relaxation in a fixed cell, 8 runs (cell with vacuum): from 31 s (28 atoms, 6 k-points, 5 steps) to 2.5 min (84 atoms, 4 k-points, 6 steps) on 16 vCPUs (AMD EPYC), summing to 12 min.", "r²SCAN+rVV10 single point with band energies, 4 runs (cell with vacuum): from 1.7 min (42 atoms, 8 k-points, bands at 18 k-points) to 4.3 min (84 atoms, 9 k-points, bands at 14 k-points) on 16 vCPUs (AMD EPYC), summing to 14 min.", "r²SCAN+rVV10 single point with band energies, 2 runs (7 atoms, bands at 1 k-point): 5 s (32 k-points) and 10 s (4×4×4 k-mesh) on 4 vCPUs (AMD EPYC).", "HSE06 single point with band energies (7 atoms, 4×4×4 k-mesh, bands at 2 k-points): 20 s on 16 vCPUs (AMD EPYC).", "HSE06 single point, 2 runs (cell with vacuum): 12 min (28 atoms, 6 k-points) and 25 min (56 atoms, 2 k-points) on 16 vCPUs.", "HSE06 single point, 2 runs (56 atoms, 4 k-points, cell with vacuum): 44 to 51 min each on 32 vCPUs (AMD EPYC).", "Together these used 80 vCPU-hours.", "These runs were for 8 cuts of its faces together."]}}